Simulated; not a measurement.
{"series": "A molecule breaks one of a surface atom's bonds (the etchant: H₂O; the surface: Si(111), with one H on each top Si atom; the site: 1; the bond: to *Si (a back bond); the atom's end groups: H; the atom's bonds to the solid: 3)", "what_changes": "the proton's relay", "about": "These values are gathered from the members' own records, and the series may have further members that aren't given here. A pair of members is compared in the methods that have both. The methods disagree on it if two put it in opposite orders, each by more than any stated margin, and it's otherwise too close to tell if one is within that margin. Signs are counted likewise. A percentage is null where the mean size is within the margin. Agreement between methods doesn't show that they're right.", "quantities": [{"quantity": "the barrier from the lowest earlier minimum on the surface to the saddle, in eV", "methods_and_checks": ["Plane-wave PAW DFT on slabs in the DFT code, with no zero-point terms. A learned potential proposed the structures, r²SCAN+rVV10 converged them, and any other method is a single point on those. Where 17 saddles from the same search were set against experiments, mostly for small molecules on silicon and metals, r²SCAN+rVV10's energy from the gas was off by 0.38 eV on average (70% of their mean size), and too low in 16. Against seven measured activation energies of eliminations from silanes, halodisilanes and germanes in the gas, r²SCAN+rVV10 with zero-point terms was off by 0.18 eV on average (8%), and missed our mark on the changes between like reactions (0.28 eV off, or about 100% of their mean size). On those molecules ωB97M-V (7%) and CCSD(T) (5%) met our marks. The highest step of one atom's removal didn't predict the measured activation energies of eight whole etches of Si and SiO₂, and missed our mark. Three of those, all by halogens or their atoms, had a stage for which no path to a stable product was found, and the other five were off by 0.8 eV on average (about 80%). RPBE has no dispersion term, so can put a state that dispersion binds, as it does a large adsorbed molecule, far too high. The methods' agreement is therefore also counted without it. A value “on a cluster” is a hybrid's on the slab, corrected to the named method on a cluster that is cut from it, and so isn't independent of that hybrid's."], "members": [{"member": "H₂O", "r²SCAN+rVV10": 2.23, "CCSD(T) on a cluster": 2.67, "HSE06-D3(BJ)": 2.39, "rev-vdW-DF2": 2.18, "RPBE": 2.65, "ωB97M-V": 2.53}, {"member": "none", "r²SCAN+rVV10": 1.76, "CCSD(T) on a cluster": 2.05, "HSE06-D3(BJ)": 1.86, "rev-vdW-DF2": 1.73, "RPBE": 2.0, "ωB97M-V": 1.92}], "agreement": {"margin": 0.03, "all methods but CCSD(T) on a cluster and RPBE": {"on_each_member's_sign": {"agree": 2, "disagree": 0}, "on_each_pair's_order": {"agree": 1, "disagree": 0}}, "all methods": {"on_each_member's_sign": {"agree": 2, "disagree": 0}, "on_each_pair's_order": {"agree": 1, "disagree": 0}}, "HSE06-D3(BJ) against r²SCAN+rVV10": {"on_each_member's_sign": {"agree": 2, "disagree": 0}, "on_each_pair's_order": {"agree": 1, "disagree": 0}, "mean_difference": 0.13, "mean_absolute_difference_as_percent_of_the_mean_size": 6.5, "mean_absolute_difference_in_changes_between_members_as_percent_of_their_mean_size": 12.8}, "rev-vdW-DF2 against r²SCAN+rVV10": {"on_each_member's_sign": {"agree": 2, "disagree": 0}, "on_each_pair's_order": {"agree": 1, "disagree": 0}, "mean_difference": -0.04, "mean_absolute_difference_as_percent_of_the_mean_size": 2.0, "mean_absolute_difference_in_changes_between_members_as_percent_of_their_mean_size": 4.3}, "ωB97M-V against r²SCAN+rVV10": {"on_each_member's_sign": {"agree": 2, "disagree": 0}, "on_each_pair's_order": {"agree": 1, "disagree": 0}, "mean_difference": 0.23, "mean_absolute_difference_as_percent_of_the_mean_size": 11.5, "mean_absolute_difference_in_changes_between_members_as_percent_of_their_mean_size": 29.8}, "CCSD(T) on a cluster against r²SCAN+rVV10": {"on_each_member's_sign": {"agree": 2, "disagree": 0}, "on_each_pair's_order": {"agree": 1, "disagree": 0}, "mean_difference": 0.365, "mean_absolute_difference_as_percent_of_the_mean_size": 18.3, "mean_absolute_difference_in_changes_between_members_as_percent_of_their_mean_size": 31.9}, "RPBE against r²SCAN+rVV10": {"on_each_member's_sign": {"agree": 2, "disagree": 0}, "on_each_pair's_order": {"agree": 1, "disagree": 0}, "mean_difference": 0.33, "mean_absolute_difference_as_percent_of_the_mean_size": 16.5, "mean_absolute_difference_in_changes_between_members_as_percent_of_their_mean_size": 38.3}}}, {"quantity": "the largest rise on the whole way from the reactants to the products, any desorption included, in eV", "methods_and_checks": ["Plane-wave PAW DFT on slabs in the DFT code, with no zero-point terms. A learned potential proposed the structures, r²SCAN+rVV10 converged them, and any other method is a single point on those. Where 17 saddles from the same search were set against experiments, mostly for small molecules on silicon and metals, r²SCAN+rVV10's energy from the gas was off by 0.38 eV on average (70% of their mean size), and too low in 16. Against seven measured activation energies of eliminations from silanes, halodisilanes and germanes in the gas, r²SCAN+rVV10 with zero-point terms was off by 0.18 eV on average (8%), and missed our mark on the changes between like reactions (0.28 eV off, or about 100% of their mean size). On those molecules ωB97M-V (7%) and CCSD(T) (5%) met our marks. The highest step of one atom's removal didn't predict the measured activation energies of eight whole etches of Si and SiO₂, and missed our mark. Three of those, all by halogens or their atoms, had a stage for which no path to a stable product was found, and the other five were off by 0.8 eV on average (about 80%). RPBE has no dispersion term, so can put a state that dispersion binds, as it does a large adsorbed molecule, far too high. The methods' agreement is therefore also counted without it. A value “on a cluster” is a hybrid's on the slab, corrected to the named method on a cluster that is cut from it, and so isn't independent of that hybrid's."], "members": [{"member": "H₂O", "r²SCAN+rVV10": 2.23, "CCSD(T) on a cluster": 2.67, "HSE06-D3(BJ)": 2.39, "rev-vdW-DF2": 2.18, "RPBE": 2.65, "ωB97M-V": 2.53}, {"member": "none", "r²SCAN+rVV10": 1.76, "CCSD(T) on a cluster": 2.05, "HSE06-D3(BJ)": 1.86, "rev-vdW-DF2": 1.73, "RPBE": 2.09, "ωB97M-V": 1.92}], "agreement": {"margin": 0.03, "all methods but CCSD(T) on a cluster and RPBE": {"on_each_member's_sign": {"agree": 2, "disagree": 0}, "on_each_pair's_order": {"agree": 1, "disagree": 0}}, "all methods": {"on_each_member's_sign": {"agree": 2, "disagree": 0}, "on_each_pair's_order": {"agree": 1, "disagree": 0}}, "HSE06-D3(BJ) against r²SCAN+rVV10": {"on_each_member's_sign": {"agree": 2, "disagree": 0}, "on_each_pair's_order": {"agree": 1, "disagree": 0}, "mean_difference": 0.13, "mean_absolute_difference_as_percent_of_the_mean_size": 6.5, "mean_absolute_difference_in_changes_between_members_as_percent_of_their_mean_size": 12.8}, "rev-vdW-DF2 against r²SCAN+rVV10": {"on_each_member's_sign": {"agree": 2, "disagree": 0}, "on_each_pair's_order": {"agree": 1, "disagree": 0}, "mean_difference": -0.04, "mean_absolute_difference_as_percent_of_the_mean_size": 2.0, "mean_absolute_difference_in_changes_between_members_as_percent_of_their_mean_size": 4.3}, "ωB97M-V against r²SCAN+rVV10": {"on_each_member's_sign": {"agree": 2, "disagree": 0}, "on_each_pair's_order": {"agree": 1, "disagree": 0}, "mean_difference": 0.23, "mean_absolute_difference_as_percent_of_the_mean_size": 11.5, "mean_absolute_difference_in_changes_between_members_as_percent_of_their_mean_size": 29.8}, "CCSD(T) on a cluster against r²SCAN+rVV10": {"on_each_member's_sign": {"agree": 2, "disagree": 0}, "on_each_pair's_order": {"agree": 1, "disagree": 0}, "mean_difference": 0.365, "mean_absolute_difference_as_percent_of_the_mean_size": 18.3, "mean_absolute_difference_in_changes_between_members_as_percent_of_their_mean_size": 31.9}, "RPBE against r²SCAN+rVV10": {"on_each_member's_sign": {"agree": 2, "disagree": 0}, "on_each_pair's_order": {"agree": 1, "disagree": 0}, "mean_difference": 0.375, "mean_absolute_difference_as_percent_of_the_mean_size": 18.8, "mean_absolute_difference_in_changes_between_members_as_percent_of_their_mean_size": 19.1}}}, {"quantity": "the saddle's energy from the gas, in eV", "methods_and_checks": ["Plane-wave PAW DFT on slabs in the DFT code, with no zero-point terms. A learned potential proposed the structures, r²SCAN+rVV10 converged them, and any other method is a single point on those. Where 17 saddles from the same search were set against experiments, mostly for small molecules on silicon and metals, r²SCAN+rVV10's energy from the gas was off by 0.38 eV on average (70% of their mean size), and too low in 16. Against seven measured activation energies of eliminations from silanes, halodisilanes and germanes in the gas, r²SCAN+rVV10 with zero-point terms was off by 0.18 eV on average (8%), and missed our mark on the changes between like reactions (0.28 eV off, or about 100% of their mean size). On those molecules ωB97M-V (7%) and CCSD(T) (5%) met our marks. The highest step of one atom's removal didn't predict the measured activation energies of eight whole etches of Si and SiO₂, and missed our mark. Three of those, all by halogens or their atoms, had a stage for which no path to a stable product was found, and the other five were off by 0.8 eV on average (about 80%). RPBE has no dispersion term, so can put a state that dispersion binds, as it does a large adsorbed molecule, far too high. The methods' agreement is therefore also counted without it. A value “on a cluster” is a hybrid's on the slab, corrected to the named method on a cluster that is cut from it, and so isn't independent of that hybrid's."], "members": [{"member": "H₂O", "r²SCAN+rVV10": 1.74, "CCSD(T) on a cluster": 2.22, "HSE06-D3(BJ)": 1.93, "rev-vdW-DF2": 1.73, "RPBE": 2.67, "ωB97M-V": 2.05}, {"member": "none", "r²SCAN+rVV10": 1.65, "CCSD(T) on a cluster": 1.94, "HSE06-D3(BJ)": 1.75, "rev-vdW-DF2": 1.63, "RPBE": 2.09, "ωB97M-V": 1.81}], "agreement": {"margin": 0.03, "all methods but CCSD(T) on a cluster and RPBE": {"on_each_member's_sign": {"agree": 2, "disagree": 0}, "on_each_pair's_order": {"agree": 1, "disagree": 0}}, "all methods": {"on_each_member's_sign": {"agree": 2, "disagree": 0}, "on_each_pair's_order": {"agree": 1, "disagree": 0}}, "HSE06-D3(BJ) against r²SCAN+rVV10": {"on_each_member's_sign": {"agree": 2, "disagree": 0}, "on_each_pair's_order": {"agree": 1, "disagree": 0}, "mean_difference": 0.145, "mean_absolute_difference_as_percent_of_the_mean_size": 8.6, "mean_absolute_difference_in_changes_between_members_as_percent_of_their_mean_size": 100.0}, "rev-vdW-DF2 against r²SCAN+rVV10": {"on_each_member's_sign": {"agree": 2, "disagree": 0}, "on_each_pair's_order": {"agree": 1, "disagree": 0}, "mean_difference": -0.015, "mean_absolute_difference_as_percent_of_the_mean_size": 0.9, "mean_absolute_difference_in_changes_between_members_as_percent_of_their_mean_size": 11.1}, "ωB97M-V against r²SCAN+rVV10": {"on_each_member's_sign": {"agree": 2, "disagree": 0}, "on_each_pair's_order": {"agree": 1, "disagree": 0}, "mean_difference": 0.235, "mean_absolute_difference_as_percent_of_the_mean_size": 13.9, "mean_absolute_difference_in_changes_between_members_as_percent_of_their_mean_size": 166.7}, "CCSD(T) on a cluster against r²SCAN+rVV10": {"on_each_member's_sign": {"agree": 2, "disagree": 0}, "on_each_pair's_order": {"agree": 1, "disagree": 0}, "mean_difference": 0.385, "mean_absolute_difference_as_percent_of_the_mean_size": 22.7, "mean_absolute_difference_in_changes_between_members_as_percent_of_their_mean_size": 211.1}, "RPBE against r²SCAN+rVV10": {"on_each_member's_sign": {"agree": 2, "disagree": 0}, "on_each_pair's_order": {"agree": 1, "disagree": 0}, "mean_difference": 0.685, "mean_absolute_difference_as_percent_of_the_mean_size": 40.4, "mean_absolute_difference_in_changes_between_members_as_percent_of_their_mean_size": 544.4}}}, {"quantity": "the adsorption energy, in eV", "methods_and_checks": ["Plane-wave PAW DFT on slabs in the DFT code, with no zero-point terms. A learned potential proposed the structures, r²SCAN+rVV10 converged them, and any other method is a single point on those. Where 17 saddles from the same search were set against experiments, mostly for small molecules on silicon and metals, r²SCAN+rVV10's energy from the gas was off by 0.38 eV on average (70% of their mean size), and too low in 16. Against seven measured activation energies of eliminations from silanes, halodisilanes and germanes in the gas, r²SCAN+rVV10 with zero-point terms was off by 0.18 eV on average (8%), and missed our mark on the changes between like reactions (0.28 eV off, or about 100% of their mean size). On those molecules ωB97M-V (7%) and CCSD(T) (5%) met our marks. The highest step of one atom's removal didn't predict the measured activation energies of eight whole etches of Si and SiO₂, and missed our mark. Three of those, all by halogens or their atoms, had a stage for which no path to a stable product was found, and the other five were off by 0.8 eV on average (about 80%). RPBE has no dispersion term, so can put a state that dispersion binds, as it does a large adsorbed molecule, far too high. The methods' agreement is therefore also counted without it. A value “on a cluster” is a hybrid's on the slab, corrected to the named method on a cluster that is cut from it, and so isn't independent of that hybrid's."], "members": [{"member": "H₂O", "r²SCAN+rVV10": -0.49, "CCSD(T) on a cluster": -0.44, "HSE06-D3(BJ)": -0.46, "rev-vdW-DF2": -0.44, "RPBE": 0.02, "ωB97M-V": -0.48}, {"member": "none", "r²SCAN+rVV10": -0.11, "CCSD(T) on a cluster": -0.11, "HSE06-D3(BJ)": -0.11, "rev-vdW-DF2": -0.1, "RPBE": 0.09, "ωB97M-V": -0.12}], "agreement": {"margin": 0.03, "all methods but CCSD(T) on a cluster and RPBE": {"on_each_member's_sign": {"agree": 2, "disagree": 0}, "on_each_pair's_order": {"agree": 1, "disagree": 0}}, "all methods": {"on_each_member's_sign": {"agree": 0, "disagree": 1, "too_close_to_tell": 1}, "on_each_pair's_order": {"agree": 1, "disagree": 0}}, "HSE06-D3(BJ) against r²SCAN+rVV10": {"on_each_member's_sign": {"agree": 2, "disagree": 0}, "on_each_pair's_order": {"agree": 1, "disagree": 0}, "mean_difference": 0.015, "mean_absolute_difference_as_percent_of_the_mean_size": 5.0, "mean_absolute_difference_in_changes_between_members_as_percent_of_their_mean_size": 7.9}, "rev-vdW-DF2 against r²SCAN+rVV10": {"on_each_member's_sign": {"agree": 2, "disagree": 0}, "on_each_pair's_order": {"agree": 1, "disagree": 0}, "mean_difference": 0.03, "mean_absolute_difference_as_percent_of_the_mean_size": 10.0, "mean_absolute_difference_in_changes_between_members_as_percent_of_their_mean_size": 10.5}, "ωB97M-V against r²SCAN+rVV10": {"on_each_member's_sign": {"agree": 2, "disagree": 0}, "on_each_pair's_order": {"agree": 1, "disagree": 0}, "mean_difference": 0.0, "mean_absolute_difference_as_percent_of_the_mean_size": 3.3, "mean_absolute_difference_in_changes_between_members_as_percent_of_their_mean_size": 5.3}, "CCSD(T) on a cluster against r²SCAN+rVV10": {"on_each_member's_sign": {"agree": 2, "disagree": 0}, "on_each_pair's_order": {"agree": 1, "disagree": 0}, "mean_difference": 0.025, "mean_absolute_difference_as_percent_of_the_mean_size": 8.3, "mean_absolute_difference_in_changes_between_members_as_percent_of_their_mean_size": 13.2}, "RPBE against r²SCAN+rVV10": {"on_each_member's_sign": {"agree": 0, "disagree": 1, "too_close_to_tell": 1}, "on_each_pair's_order": {"agree": 1, "disagree": 0}, "mean_difference": 0.355, "mean_absolute_difference_as_percent_of_the_mean_size": 118.3, "mean_absolute_difference_in_changes_between_members_as_percent_of_their_mean_size": 81.6}}}, {"quantity": "the reaction energy, in eV", "methods_and_checks": ["Plane-wave PAW DFT on slabs in the DFT code, with no zero-point terms. A learned potential proposed the structures, r²SCAN+rVV10 converged them, and any other method is a single point on those. Where 17 saddles from the same search were set against experiments, mostly for small molecules on silicon and metals, r²SCAN+rVV10's energy from the gas was off by 0.38 eV on average (70% of their mean size), and too low in 16. Against seven measured activation energies of eliminations from silanes, halodisilanes and germanes in the gas, r²SCAN+rVV10 with zero-point terms was off by 0.18 eV on average (8%), and missed our mark on the changes between like reactions (0.28 eV off, or about 100% of their mean size). On those molecules ωB97M-V (7%) and CCSD(T) (5%) met our marks. The highest step of one atom's removal didn't predict the measured activation energies of eight whole etches of Si and SiO₂, and missed our mark. Three of those, all by halogens or their atoms, had a stage for which no path to a stable product was found, and the other five were off by 0.8 eV on average (about 80%). RPBE has no dispersion term, so can put a state that dispersion binds, as it does a large adsorbed molecule, far too high. The methods' agreement is therefore also counted without it. A value “on a cluster” is a hybrid's on the slab, corrected to the named method on a cluster that is cut from it, and so isn't independent of that hybrid's. A relay comes back unchanged, so it can't change this energy. Any differences here only show which forms of the surface and the product each case's search found."], "members": [{"member": "H₂O", "r²SCAN+rVV10": 0.1, "CCSD(T) on a cluster": 0.18, "HSE06-D3(BJ)": 0.24, "rev-vdW-DF2": 0.16, "RPBE": 0.66, "ωB97M-V": 0.06}, {"member": "none", "r²SCAN+rVV10": 0.09, "CCSD(T) on a cluster": 0.17, "HSE06-D3(BJ)": 0.23, "rev-vdW-DF2": 0.15, "RPBE": 0.64, "ωB97M-V": 0.05}], "agreement": {"margin": 0.03, "all methods but CCSD(T) on a cluster and RPBE": {"on_each_member's_sign": {"agree": 2, "disagree": 0}, "on_each_pair's_order": {"agree": 0, "disagree": 0, "too_close_to_tell": 1}}, "all methods": {"on_each_member's_sign": {"agree": 2, "disagree": 0}, "on_each_pair's_order": {"agree": 0, "disagree": 0, "too_close_to_tell": 1}}, "HSE06-D3(BJ) against r²SCAN+rVV10": {"on_each_member's_sign": {"agree": 2, "disagree": 0}, "on_each_pair's_order": {"agree": 0, "disagree": 0, "too_close_to_tell": 1}, "mean_difference": 0.14, "mean_absolute_difference_as_percent_of_the_mean_size": 147.4, "mean_absolute_difference_in_changes_between_members_as_percent_of_their_mean_size": null}, "rev-vdW-DF2 against r²SCAN+rVV10": {"on_each_member's_sign": {"agree": 2, "disagree": 0}, "on_each_pair's_order": {"agree": 0, "disagree": 0, "too_close_to_tell": 1}, "mean_difference": 0.06, "mean_absolute_difference_as_percent_of_the_mean_size": 63.2, "mean_absolute_difference_in_changes_between_members_as_percent_of_their_mean_size": null}, "ωB97M-V against r²SCAN+rVV10": {"on_each_member's_sign": {"agree": 2, "disagree": 0}, "on_each_pair's_order": {"agree": 0, "disagree": 0, "too_close_to_tell": 1}, "mean_difference": -0.04, "mean_absolute_difference_as_percent_of_the_mean_size": 42.1, "mean_absolute_difference_in_changes_between_members_as_percent_of_their_mean_size": null}, "CCSD(T) on a cluster against r²SCAN+rVV10": {"on_each_member's_sign": {"agree": 2, "disagree": 0}, "on_each_pair's_order": {"agree": 0, "disagree": 0, "too_close_to_tell": 1}, "mean_difference": 0.08, "mean_absolute_difference_as_percent_of_the_mean_size": 84.2, "mean_absolute_difference_in_changes_between_members_as_percent_of_their_mean_size": null}, "RPBE against r²SCAN+rVV10": {"on_each_member's_sign": {"agree": 2, "disagree": 0}, "on_each_pair's_order": {"agree": 0, "disagree": 0, "too_close_to_tell": 1}, "mean_difference": 0.555, "mean_absolute_difference_as_percent_of_the_mean_size": 584.2, "mean_absolute_difference_in_changes_between_members_as_percent_of_their_mean_size": null}}}]}